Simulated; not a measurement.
{"material": "amorphous Si₆₅Al₂₁B₁₄ oxynitride with 53% N", "family": "silicate glasses and oxynitrides", "design": {"base": "Si", "second": "B", "second_percent": 14, "third": "Al", "third_percent": 21, "fourth": null, "fourth_percent": 0, "nitrogen": 53}, "nominal_atomic_percent": {"Al": 8.6, "B": 5.73, "N": 31.3, "O": 27.76, "Si": 26.61}, "method": "The learned potential PET-MAD-S 1.6 cooled 6 melts of about 100 atoms (starting temperature 4100 to 4200 K) at 110 to 120 K/ps, with its pressure corrected to DFT's, to 45% of their starting temperature, and then to 300 K in a few ps. r²SCAN+rVV10 then relaxed each glass's atoms and volume at 0 K. Springs kept the hot anions from pairing. So fast a quench leaves more disorder than a real glass has, and the composition may really crystallise or unmix. VASP then calculated the cells in r²SCAN+rVV10 at one k-point, without spin. A cell counts as relaxed if no force is over 0.15 eV/Å. A learned potential proposes how the ions follow a strain or a field, and directions in which it slides are pinned. That can leave one cell's modulus a fifth too high. The moduli are Voigt's averages, an upper bound. Neighbours are counted within 1.32 times the cation's usual distance to its three nearest anions, and their means are over the cations. The mean bond length averages each kind of bond's median. The formation energy is from the elements' crystals and molecules, whose runs had their own cutoff and k-meshes, with no correction. The electrons' responses are plain r²SCAN's. The spectrum is of independent electrons on a finer mesh, with the empty bands raised by HSE06's shift. Tauc's line is fitted where α is 30,000 to 200,000 per cm, and no gap is given where it ends well below the cells' lowest transitions. The index is at 633 nm, from ε∞ in a finite field, with that spectrum's dispersion.", "check_against_measurements": {"summary": "Against measurements on dense films and bulk glasses of oxides and oxynitrides, this method's mean error, and its root-mean-square error in a change, were: density 1% low and 5% (45 cases); Young's modulus 18% low and 21% (29 cases); index 1% high and 3% (34 cases); dielectric constant κ 3% low and 37% (76 cases); Tauc gap 13% low and 23% (31 cases, and 1 with no value). Over amorphous materials of all sorts, they were 1% high and 2% for 50 bond lengths, and 1% high and 13% for 53 coordination numbers. No formation energy or thermal conductivity was compared.", "properties": {"density": {"bar": "met", "least_change_taken_as_resolved": "12%"}, "Young's modulus": {"bar": "missed, with an error in a change of 21% (23% among films), against a bar of 11% and 64% for predicting no change", "least_change_taken_as_resolved": "26%"}, "refractive index": {"bar": "missed, with an error in a change of 4.1% among films, against a bar of 3.5% and 19% for predicting no change", "least_change_taken_as_resolved": "7%"}, "dielectric constant κ": {"bar": "missed, with an error in a change of 37% (45% among films), against a bar of 15% and 90% for predicting no change", "least_change_taken_as_resolved": "45%"}, "Tauc gap": {"bar": "missed, with an error in a change of 23%, against a bar of 9% and 39% for predicting no change", "least_change_taken_as_resolved": "26%"}, "mean bond length": {"bar": "missed, with an error in a change of 2.7% among films, against a bar of 2% and 22% for predicting no change", "least_change_taken_as_resolved": "4%"}, "mean coordination number": {"bar": "missed, with an error in a change of 13% (15% among films), against a bar of 10% and 69% for predicting no change", "least_change_taken_as_resolved": "17%"}}}, "density_g_per_cm3": {"mean": 2.747, "standard_error": 0.031, "cells": 6}, "youngs_modulus_gpa": {"mean": 162.661, "standard_error": 4.765, "cells": 6}, "refractive_index": {"mean": 1.796, "standard_error": 0.011, "cells": 4}, "static_dielectric_constant": {"mean": 6.88, "standard_error": 0.162, "cells": 4}, "tauc_gap_ev": {"mean": 5.196, "standard_error": 0.121, "cells": 4}, "mean_coordination": {"mean": 3.927, "standard_error": 0.021, "cells": 6}, "mean_bond_length_angstrom": {"mean": 1.705, "standard_error": 0.003, "cells": 6}, "formation_energy_ev_per_atom": {"mean": -1.88, "standard_error": 0.014, "cells": 6}, "reuss_lower_bound_on_youngs_modulus_gpa": 152.58, "neighbours": {"Al": {"N": {"number": 2.442, "median_distance_angstrom": 1.889}, "O": {"number": 1.827, "median_distance_angstrom": 1.827}}, "B": {"N": {"number": 1.882, "median_distance_angstrom": 1.462}, "O": {"number": 1.147, "median_distance_angstrom": 1.375}}, "N": {"Al": {"number": 0.676, "median_distance_angstrom": 1.889}, "B": {"number": 0.34, "median_distance_angstrom": 1.462}, "Si": {"number": 2.144, "median_distance_angstrom": 1.733}}, "O": {"Al": {"number": 0.569, "median_distance_angstrom": 1.827}, "B": {"number": 0.234, "median_distance_angstrom": 1.375}, "Si": {"number": 1.425, "median_distance_angstrom": 1.628}}, "Si": {"N": {"number": 2.519, "median_distance_angstrom": 1.733}, "O": {"number": 1.488, "median_distance_angstrom": 1.628}}}, "spectrum": {"note": "Near and below the gap it includes the defect states that so fast a quench leaves.", "photon_energy_ev": [4.2, 4.7, 5.2, 5.7, 6.2, 6.7, 7.2, 7.7, 8.2], "epsilon_2": [0.0, 0.01, 0.047, 0.165, 0.352, 0.723, 1.146, 1.625, 2.074]}, "notes_on_the_results": {"remarks": ["HSE06's highest filled and lowest empty levels at Γ, which may be a defect's, lie 4.33, 4.79, 4.87, 4.33 eV apart in the cells. It puts the six levels on each side of the gap 0.95 eV further apart, on average, than r²SCAN does.", "Tauc's line is fitted to the cells' mean r²SCAN spectrum of independent electrons, raised by that much, where α is 30,000 to 200,000 cm⁻¹. α first reaches 10,000 cm⁻¹ at 5.35 eV and 100,000 cm⁻¹ at 6.60 eV.", "The cells' own indices are 1.812, 1.810, 1.765, 1.798, and those cells' mean density is 2.737 g/cm³."]}, "run_times": ["melt and quench on the learned potential PET-MAD-S 1.6 (with VASP's single points, to correct its pressure), 6 runs (98 to 103 atoms): 6,267 to 7,781 s each on 4 vCPUs (AMD EPYC).", "r²SCAN+rVV10 relaxation in VASP, 6 runs (98 to 103 atoms): 203 to 664 s each on 16 vCPUs (AMD EPYC, Intel Xeon).", "r²SCAN response to a field in VASP, 4 runs (98 to 100 atoms): 437 to 1,081 s each on 16 vCPUs (AMD EPYC, Intel Xeon).", "r²SCAN+rVV10 force constants in VASP, 4 runs (98 to 100 atoms): 645 to 1,081 s each on 16 vCPUs (AMD EPYC).", "r²SCAN+rVV10 elastic constants in VASP, 6 runs (98 to 103 atoms): 581 to 1,030 s each on 16 vCPUs (AMD EPYC, Intel Xeon).", "HSE06 levels in VASP, 4 runs (98 to 100 atoms): 125 to 194 s each on 16 vCPUs (AMD EPYC).", "r²SCAN optical spectrum in VASP, 4 runs (98 to 100 atoms): 457 to 565 s each on 16 vCPUs (AMD EPYC)."]}